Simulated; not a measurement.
{"formula": "FeBO3", "space_group": "R-3c", "property": "a U for most anions' p and metals' d shells, and the gap", "method": {"name": "ACBN0, starting from the crystal as relaxed in r²SCAN+U (U = 2.5 eV on Fe)", "program": "Octopus 16.4; Quantum ESPRESSO 7.5", "run_in": "PBEsol+U by ACBN0", "as_run": ["Octopus calculated a U, less its J, for each shell below, from its own orbitals and occupations by ACBN0, self-consistently in PBEsol, starting from the ground state's magnetic order, without spin–orbit coupling and with no atom moved."], "in_general": "ACBN0 gives most anions' p shells and most metals' filled or filling d shells a U, from their Hartree–Fock energy, self-consistently in PBEsol without spin–orbit coupling. Its orbitals aren't orthogonalised, which can change gaps by 1 eV. A magnet starts from its ground state's order, and its orbitals' states aren't searched. On 67 crystals, four magnetic, our tests missed measured gaps by 0.5 eV on average, and by up to 2.4. Octopus calculates the U's and the bands, and Quantum ESPRESSO checks the gap with the same U's. Our own scripts read the gaps from them."}, "notes": ["Octopus calculated a U, less its J, for each shell below, from its own orbitals and occupations by ACBN0, self-consistently in PBEsol, starting from the ground state's magnetic order, without spin–orbit coupling and with no atom moved.", "Hubbard U: Fe 3d 2.14 and O 2p 6.40 eV. No other shell gets one. A state counts towards a U by its share on that shell, so the U is smaller, often by half, where the shell's band mixes with another.", "The band edges were sought on the k-mesh, and at the ground state's own edges and nearest valleys."], "structure": {"cell": {"a": 4.633, "c": 14.535}, "sites": [["Fe", "6b", 0, 0, 0], ["B", "6a", 0, 0, 0.25], ["O", "18e", 0.2972, 0, 0.25]], "relaxed_in": "r²SCAN+U (U = 2.5 eV on Fe)", "starting_structure": "a measured one from the Crystallography Open Database"}, "values": {"band_gap_by_ACBN0_in_eV": null, "mean_U_of_the_most_electronegative_anion's_p_shell_by_ACBN0_in_eV": null}, "notes_on_the_results": {"notes": ["Warning: ACBN0 is not settled, since Quantum ESPRESSO, which checks each of its gaps with the same U's, couldn't complete that here. So the values below may be far off, and don't count as results.", "Band gap: those U's give 2.42 eV. In plain PBEsol, on the same structure, the gap is 0.85 eV.", "Moments in those shells, with the ground state's in atomic spheres after them: Fe 3d 3.99 (4.05) μB."]}, "run_times": {"this_calculation": ["Octopus, PBEsol ACBN0 self-consistent DFT+U ground state with a second run without U (10 atoms, 4×4×4 k-mesh, 28×34×28 real-space grid, spin-polarised): 16 min on 16 vCPUs (Intel Xeon)."]}}